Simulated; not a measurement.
{"property": "core-level binding energies and their shifts (XPS)", "surface": "bare Si(100), with buckled dimers (p(2×2))", "species": "HNEtMe (ethylmethylamine), adsorbed whole. Its N is bonded to 1 Si of the surface.", "structure_from": "r²SCAN+rVV10 in our DFT code relaxed it, after a search with a learned potential. It's the lowest structure found in which the adsorbate stays whole, and its reactions, which may lead lower, weren't searched for. In that functional it lies at -2.06 eV from the clean slab and the free adsorbate.", "series": ["Core levels after adsorption of the secondary amines on bare Si(100), with buckled dimers (p(2×2)), changing the alkyl groups", "Core levels after adsorption of HNEtMe on Si(100), changing how the surface is ended"], "slab": "The slab was cut from the bulk crystal, with 7 atomic layers and an H-capped back. The lowest 2 layers and their H are held. Here its cell has 56 Si, 25 H, 3 C and N in all, on 1.18 nm², which makes 0.85 of the added species per nm². The p(2×2) buckling stands in for the real face's closely related c(4×2).", "definition": "A binding energy is the energy that takes one electron out of that atom's core shell, with the other electrons relaxed and the nuclei held, as in the main line of an X-ray photoelectron spectrum (XPS). It counts from the clean face's vacuum level, with the substrate's own lines held where they are on the clean face, as spectra are aligned in practice. A measured spectrum counts from the sample's Fermi level, and so lies several eV lower, so it's the distances between the lines here, the substrate's included, that compare with one. A shift is this line less the other, so that a positive one is a higher binding energy. Its initial-state part is the change in the depth of the shell's Kohn–Sham level without a hole, and its final-state part is the rest, which is negative where the hole is better screened. Satellites, multiplets and vibrations are left out.", "method": "Plane-wave PAW DFT in VASP 6.6.1, in r²SCAN, HSE06 and PBEsol, all on that one structure, with a cutoff of 450 eV, real-space projectors, Gaussian smearing of 0.05 eV, a shifted 2×2 mesh, and the Coulomb kernel cut off across the vacuum. The PAW files are Si_GW, H, C and N_GW. Each energy is the difference of two self-consistent total energies, with and without the hole (ΔSCF). The hole is spherical and has no spin, and the rest of the core is frozen. The runs have no spin. The electron leaves the slab. Our own classical correction turns the thin slab, with a hole in every cell, into a thick solid with one hole. It treats the hole as a charge in a layered dielectric (after Komsa and Pasquarello, Phys. Rev. Lett. 110, 095505, 2013), whose permittivity is the slab's own answer to a field in r²SCAN. With a hole the bands' fillings are held, with few or no empty bands, so VASP's warnings of too few bands and of their order are expected. The energy is minimised until a step gains under 3 meV, or for at most 16 steps (twice, if those still gain over 30), in PBEsol from the ground state's orbitals, and then in each other functional from the last one's. That aims at the state which grows out of the ground state, though where the hole pulls an empty level down, electrons can drift into it. HSE06 took one point of that mesh, plus r²SCAN's change from there to the whole mesh. Charges are Bader's, from critic2, and count the hole's own. They're only a rough guide to a shift, since a hole makes its atom's basin swell, and the border between two atoms of one element moves easily. So a species' gain of Bader electrons overstates what the hole draws from the slab, most of all where its atom is bonded to the surface. A bond here is a distance within about 0.4 Å of the sum of two covalent radii.", "scale": "The calculation gives only differences, so each functional is made to match one measured line of each element, which no shift depends on: N 1s at 405.52 eV in NH3 gas (as given by Jana and Herbert, 2023); C 1s at 290.84 eV in CH4 gas (as given by Wang and Chong, 2025); Si 2p3/2 at 107.1 eV in SiH4 gas (our estimate from the 107.3 eV that Ozaki et al., 2016 give for Si 2p, which we take for the doublet's centre).", "known_errors": "Our lab check was on bare and ended faces of Si, Ge, diamond and SiC, small organic molecules on Si and Ge, and bare III–V faces. r²SCAN missed 31 measured shifts between two lines of one element in one sample by 0.12 eV on average, or 25% of their mean size (HSE06 by 0.12 eV and PBEsol by 0.14 eV), and by 0.6 at most, and had the right sign in 24 of the 25 of 0.2 eV or more. It missed 6 distances between lines of unlike elements by 0.17 eV on average, or 0.06% (HSE06 by 0.16 eV and PBEsol by 0.24 eV), and by 0.3 at most. In a change of those from one species or surface to another it missed by 0.23 eV, or 25% of the changes' mean size. That met our own marks. On the molecules by which we chose the PAW files, r²SCAN's shifts differed on average from those of all-electron PySCF, whose whole core relaxes, by 0.04 eV for N (1%; 8 molecules; 0.02 eV in the final-state part alone), 0.05 eV for C (1%; 10 molecules; 0.03 eV in the final-state part alone) and 0.18 eV for Si (7%; 6 molecules; 0.11 eV in the final-state part alone). In tests on a few insulators and semiconductors, a line moved by 0.03 eV on average and 0.16 at most with the holes twice as far apart, at the same coverage (21 holes, in PBEsol); by 0.03 eV on average and 0.10 at most with a thicker slab (9 holes, in PBEsol); by 0.01 eV on average and 0.08 at most with a finer k-mesh (15 holes, in PBEsol); by 0.03 eV on average and 0.13 at most with a cutoff of 600 eV and exact projectors (9 holes, in r²SCAN). No shift of a surface species from a free molecule was checked against measurements, and such a one also has the error of the face's vacuum level. The lines are for this coverage, and include the field of the species in the other cells. In three PBEsol tests outside metals, a quarter of the coverage moved a line by 0.14 to 0.37 eV, or 14 to 27% of the species' change to the vacuum level. A line also depends on its structure: bonds 0.02 Å shorter moved one molecule's Hf 4f by 0.22 eV.", "substrate": {"about": "Its own lines are of a hole on one atom near the clean slab's middle, which is only 4 Å under its outermost atoms, moved by their initial-state shifts to the mean of that element's atoms there.", "binding_energy_eV": {"Si 2p3/2": {"r²SCAN": 104.24, "HSE06": 104.29, "PBEsol": 104.34}}, "standard_deviation_of_those_atoms'_levels_in_r²SCAN_eV": {"Si": 0.17}, "electronic_permittivity_in_the_slab's_middle_in_r²SCAN": 12.9, "change_of_the_vacuum_level_from_the_clean_face's_in_r²SCAN_eV": -1.1}, "lines": [{"line": "N 1s", "atom": "N1", "which_is": "N in HNEtMe, bonded to H and 2 C, and to Si of the surface", "atoms_like_it_with_itself": 1, "bond_lengths_ang": {"H": [1.03], "C": [1.49, 1.5], "surface Si": [1.94]}, "height_over_the_clean_face's_outermost_heavy_atom_ang": 1.4, "binding_energy_eV": {"r²SCAN": 406.2, "HSE06": 406.23, "PBEsol": 406.16}, "shifts": [{"from": "free HNEtMe's N bonded to H and 2 C", "eV": {"r²SCAN": 1.56, "HSE06": 1.57, "PBEsol": 1.41}, "initial-state_part_in_r²SCAN_eV": 4.04, "final-state_part_in_r²SCAN_eV": -2.48}], "in_r²SCAN": {"bader_charge_without_and_with_the_hole_e": [-1.37, -1.34], "species'_gain_of_bader_electrons_with_the_hole": 0.24, "correction_for_the_hole's_images_already_included_eV": 2.63}}, {"line": "C 1s", "atom": "C2", "which_is": "C in HNEtMe, bonded to 2 H, N and C", "atoms_like_it_with_itself": 1, "bond_lengths_ang": {"H": [1.09, 1.09], "N": [1.5], "C": [1.51]}, "height_over_the_clean_face's_outermost_heavy_atom_ang": 1.4, "binding_energy_eV": {"r²SCAN": 291.49, "HSE06": 291.51, "PBEsol": 291.39}, "shifts": [{"from": "free HNEtMe's C bonded to 2 H, N and C", "eV": {"r²SCAN": 0.17, "HSE06": 0.17, "PBEsol": 0.02}, "initial-state_part_in_r²SCAN_eV": 2.16, "final-state_part_in_r²SCAN_eV": -1.99}], "in_r²SCAN": {"bader_charge_without_and_with_the_hole_e": [0.3, -0.79], "species'_gain_of_bader_electrons_with_the_hole": 0.18, "correction_for_the_hole's_images_already_included_eV": 2.7}}, {"line": "C 1s", "atom": "C3", "which_is": "C in HNEtMe, bonded to 3 H and N", "atoms_like_it_with_itself": 1, "bond_lengths_ang": {"H": [1.09, 1.09, 1.09], "N": [1.49]}, "height_over_the_clean_face's_outermost_heavy_atom_ang": 2.4, "binding_energy_eV": {"r²SCAN": 291.42, "HSE06": 291.42, "PBEsol": 291.3}, "shifts": [{"from": "free HNEtMe's C bonded to 3 H and N", "eV": {"r²SCAN": 0.11, "HSE06": 0.1, "PBEsol": -0.02}, "initial-state_part_in_r²SCAN_eV": 2.1, "final-state_part_in_r²SCAN_eV": -1.99}], "in_r²SCAN": {"bader_charge_without_and_with_the_hole_e": [0.29, -0.81], "species'_gain_of_bader_electrons_with_the_hole": 0.21, "correction_for_the_hole's_images_already_included_eV": 2.8}}, {"line": "C 1s", "atom": "C4", "which_is": "C in HNEtMe, bonded to 3 H and C", "atoms_like_it_with_itself": 1, "bond_lengths_ang": {"H": [1.09, 1.09, 1.09], "C": [1.51]}, "height_over_the_clean_face's_outermost_heavy_atom_ang": 2.7, "binding_energy_eV": {"r²SCAN": 290.63, "HSE06": 290.61, "PBEsol": 290.54}, "shifts": [{"from": "free HNEtMe's C bonded to 3 H and C", "eV": {"r²SCAN": 0.04, "HSE06": 0.01, "PBEsol": -0.08}, "initial-state_part_in_r²SCAN_eV": 1.68, "final-state_part_in_r²SCAN_eV": -1.64}], "in_r²SCAN": {"bader_charge_without_and_with_the_hole_e": [-0.02, -1.12], "species'_gain_of_bader_electrons_with_the_hole": 0.16, "correction_for_the_hole's_images_already_included_eV": 2.94}}, {"line": "Si 2p3/2", "atom": "Si5", "which_is": "surface Si bonded to 3 Si, and to N of the species", "atoms_like_it_with_itself": 1, "bond_lengths_ang": {"Si": [2.36, 2.37, 2.41], "species N": [1.94]}, "height_over_the_clean_face's_outermost_heavy_atom_ang": -0.4, "binding_energy_eV": {"r²SCAN": 104.94, "HSE06": 105.01, "PBEsol": 104.99}, "shifts": [{"from": "the substrate's own line", "eV": {"r²SCAN": 0.7, "HSE06": 0.72, "PBEsol": 0.65}, "initial-state_part_in_r²SCAN_eV": 0.57, "final-state_part_in_r²SCAN_eV": 0.13}], "in_r²SCAN": {"bader_charge_without_and_with_the_hole_e": [0.25, -0.56], "correction_for_the_hole's_images_already_included_eV": 2.35}}], "agreement_of_the_functionals": {"shifts_whose_sign_they_agree_on": 2, "shifts_whose_sign_they_disagree_on": 0, "other_shifts_within_0.1_eV_of_zero_in_one_or_more": 3, "their_mean_span": "0.13 eV, or 24% of the shifts' mean size"}, "clean_face's_top_atoms'_binding_energies_in_r²SCAN_eV": ["Si bonded to 3 Si, 0.0 Å deep: 103.74", "Si bonded to 4 Si, 1.5 Å deep: 104.27", "Si bonded to 3 Si, 0.7 Å deep: 104.46"], "structure": {"about": "In Å, with z along the outward normal. The atoms with lines are numbered, and the rest of the species and the slab's nearest atoms follow.", "cell_ang": [[10.872, 0.0, 0.0], [0.0, 10.872, 0.0], [0.0, 0.0, 23.0]], "atoms": ["N1 0.00 0.00 0.00", "C2 -0.98 1.13 0.01", "C3 -0.35 -1.06 0.98", "C4 -0.97 1.93 1.30", "Si5 0.35 -0.67 -1.79", "H -1.63 2.78 1.18", "H 0.04 2.30 1.52", "H -1.32 1.35 2.15", "H -1.96 0.70 -0.20", "H -0.72 1.78 -0.83", "H 0.91 0.39 0.27", "H -1.32 -1.47 0.71", "H 0.40 -1.84 0.93", "H -0.39 -0.65 1.99", "Si 1.21 1.23 -2.89", "Si -1.60 -1.55 -2.81", "Si 2.03 -2.35 -1.37", "Si -2.57 -3.23 -1.41", "Si 2.84 2.17 -1.41", "Si -3.50 3.15 -1.42", "Si -1.80 4.03 -2.85", "Si -0.30 -2.76 -4.34", "Si -0.29 2.65 -4.09", "Si 2.44 -0.07 -4.40", "Si 1.08 -3.98 -2.83", "Si 3.64 -1.43 -2.86"]}, "run_times": ["the ground state of a slab in VASP, in PBEsol and then r²SCAN, with its answer to a field (85 atoms): 687 s on 16 vCPUs (AMD EPYC).", "the ground state of a slab in VASP, in PBEsol and then r²SCAN and then HSE06 (85 atoms): 479 s on 16 vCPUs (AMD EPYC).", "a core hole of a slab in VASP, in PBEsol and then r²SCAN, 5 runs (85 atoms): 185 to 337 s each on 16 vCPUs (AMD EPYC, Intel Xeon).", "a core hole of a slab in VASP, in PBEsol and then r²SCAN and then HSE06, 5 runs (85 atoms): 256 to 448 s each on 16 vCPUs (AMD EPYC, Intel Xeon)."]}